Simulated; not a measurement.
{"formula": "CeHf3O8", "space_group": "P-1", "property": "point defect", "of": {"defect": "interstitial O"}, "method": {"name": "HSE06 supercell at one k-point, with the atoms held where r²SCAN left them after a search in PBEsol, and corrected for its size", "program": "VASP 6.6.1, with our DFT code for the band gap and the permittivities, and pydefect 0.10.1 for the correction", "known_error": "This sort of defect wasn't checked systematically, but donors' levels deeper than 0.1 eV were 0.3 eV from measured ones on average, and anion vacancies' 0.5 eV."}, "notes": ["Charges from +2 to −2 were calculated, in a supercell of 96 atoms whose images lie 10.9 Å apart. There, at one mean-value k-point, away from Γ, VASP relaxed 17 defect structures with PBEsol, and then, with r²SCAN, the best at each charge that the defect held. A relaxation stops, often at its first step in the second functional, once it is predicted to gain under 4 meV more in the first or 8 meV in the second, and that gain is counted. One that runs out of steps may have up to 50 meV left. The size correction (after Kumagai and Oba) uses a static permittivity of 20 to 31 by axis.", "Only its likeliest places were calculated, so a lower one may have been missed. Only the nearest neighbours are listed, so longer bonds may be left out.", "The remaining notes are on the crystal's structure and ground state.", "The gap in r²SCAN is typically 20 to 30% too narrow, by our tests."], "caution": "Some of these results are doubtful; see the notes after them.", "values": {"host_band_gap_eV": 3.92, "stable_charges": [2, 0, -2], "further_charges_may_be_stable": true, "transition_levels": [{"charges": "+2/0", "above_valence_band_eV": 0.77, "below_conduction_band_eV": 3.15}, {"charges": "0/-2", "above_valence_band_eV": 2.29, "below_conduction_band_eV": 1.63}]}, "structure": {"cell": {"a": 5.239, "b": 5.429, "c": 10.404, "alpha": 89.47, "beta": 88.98, "gamma": 82.34}, "sites": [["Ce", "2i", 0.2369, 0.2131, 0.2633], ["Hf", "2i", 0.2225, 0.7101, 0.4822], ["Hf", "2i", 0.2289, 0.2222, 0.7698], ["Hf", "2i", 0.2333, 0.7095, 0.9865], ["O", "2i", 0.0119, 0.4838, 0.1216], ["O", "2i", 0.0455, 0.9601, 0.1212], ["O", "2i", 0.0505, 0.465, 0.6238], ["O", "2i", 0.065, 0.9808, 0.6203], ["O", "2i", 0.4281, 0.9067, 0.8629], ["O", "2i", 0.4434, 0.8539, 0.3464], ["O", "2i", 0.4483, 0.3687, 0.4094], ["O", "2i", 0.4683, 0.3985, 0.8906]], "relaxed_in": "r²SCAN", "starting_structure": "an ordered model of a disordered alloy, made by putting other elements into a structure from the Materials Project or the Crystallography Open Database and relaxing it with the learned potential PET-OMat"}, "ground_state": {"method": "r²SCAN", "program": "our DFT code", "energy_above_hull_meV_per_atom": 62, "magnetic_order": "none"}, "notes_on_the_results": {"notes": ["VASP then ran HSE06 on six of the defect's structures and on the perfect cell, with the atoms held. Those are the states that were stable in r²SCAN or might become so, and the hybrid hasn't tested any other charge. The valence-band top is the perfect cell's highest level, moved by r²SCAN's step from its k-point to the true top, and the gap of 3.9 eV is HSE06's by our DFT code. These values leave out spin–orbit coupling, which narrows the ground state's gap by 0.09 eV.", "As the Fermi level rises through the gap, the defect's charge goes from +2 to 0, then −2. (+2/0) lies 0.77 eV above the valence-band top and 3.15 eV below the conduction-band bottom. It takes more than one electron at once, but there the charge +1 lies 0.03 eV higher, so near that a negative U isn't shown. (0/−2) lies 2.29 eV above the valence-band top and 1.63 eV below the conduction-band bottom. It takes more than one electron at once (negative U), and there the charge −1 lies 0.56 eV higher.", "Counting from the valence-band top, the study from r²SCAN's energies, in the same gap, has (+2/+1) at 0.55 eV; (+1/0) at 0.76 eV; (0/−2) at 2.13 eV.", "At a charge of −2, it has 2 Hf at 2.09 to 2.27 Å, 1 Ce at 2.24 Å and 3 O at 2.38 to 2.52 Å, and one O atom has moved 0.9 Å away from it. At a charge of 0, it has 1 O at 1.51 Å. At a charge of +2, it has 2 O at 1.44 to 1.47 Å.", "At a charge of 0, HSE06 leaves a force of 1.3 eV/Å, net of any in the perfect cell, on an atom, so that state might gain up to some tenths of an eV by relaxing.", "Much of the conduction-band bottom lies on Ce, whose 4f levels r²SCAN misplaces, so the defect's levels are less sure than usual.", "In the study in r²SCAN, the last hole at a charge of +2 is bound hardly more deeply, if at all, than one that traps itself in the perfect crystal, which gains 0.51 eV with its self-interaction avoided. So it may belong or pass to the host, and that charge may not be stable. HSE06 often makes so wide a gap too narrow, by a few tenths of an eV or, in the widest, by over 2 eV, so levels may lie further from one edge or both than is given, and one just inside the true gap may be missed."]}, "run_times": {"this_property": ["Our DFT code, r²SCAN single point (24 atoms, 40 k-points): 22 s on 4 vCPUs (AMD EPYC 9R45).", "Our DFT code, HSE06 single point with band energies (24 atoms, 50 k-points, bands at 3 k-points): 9.1 min on 16 vCPUs (AMD EPYC).", "Our DFT code, r²SCAN single point with band energies (24 atoms, 64 k-points, bands at 4 k-points): 18 s on 16 vCPUs (AMD EPYC).", "Our DFT code, r²SCAN DFPT Γ-point phonons, permittivity and Born charges with their ground state (24 atoms, 50 k-points, 72-point k-mesh for the field's response in a reduced basis): 28 min on 16 vCPUs (AMD EPYC).", "pydefect, finite-size charge corrections, 28 runs: 2 to 4 s each on 4 vCPUs, summing to 74 s.", "Its runs, timed or not, include those on the perfect crystal, and the semilocal search for the defect's structures."]}}